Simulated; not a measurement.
{"formula": "BaSnTeO6", "space_group": "P-31c", "property": "Seebeck coefficient against doping and temperature", "of": {"carriers": "holes"}, "method": {"name": "Boltzmann equation at a constant relaxation time, on r²SCAN's bands with spin–orbit coupling", "program": "The DFT code and BoltzTraP2 26.3.1", "known_error": "In our only tests with gaps over 1 eV in r²SCAN, on three oxides and TiCoSb, whose gaps reach 2.2 eV, it fell short of all 14 measured coefficients, typically by a third. Our checks add no k-points between the lines that a note describes, so a value can occasionally be off by several times what they show, above all where many bands cross near an edge, as in a supercell."}, "notes": ["Each mass is that of one parabolic band with as many holes and the same conductivity or Seebeck coefficient.", "The values without an axis are for grains of all orientations side by side.", "While one sign of carrier conducts, the coefficient depends on how the relaxation time changes with energy, and not on its length. The second set of values has scattering in proportion to the density of states, which in doped crystals missed measurements by more, nearly always falling short, and sometimes had the wrong sign.", "The highest power factor is sought among the dopings of 10¹⁷ to 10²¹ per cm³ that give the coefficient the carriers' own sign, and leave the Fermi level within 0.5 eV of the gap.", "Doping only moves the Fermi level in the static crystal's bands, which is crude at 10²¹ per cm³. Phonon drag and polarons are left out, and whether the crystal can be so doped or so heated isn't calculated.", "The remaining notes are on the crystal's structure and ground state.", "The gap in r²SCAN is typically 20 to 30% too narrow, by our tests."], "caution": "Some of these results are doubtful; see the notes after them.", "structure": {"cell": {"a": 5.353, "c": 11.553}, "sites": [["Ba", "2b", 0, 0, 0], ["Sn", "2c", "1/3", "2/3", 0.25], ["Te", "2d", "2/3", "1/3", 0.25], ["O", "12i", 0.0185, 0.3924, 0.6536]], "relaxed_in": "r²SCAN", "starting_structure": "a calculated one from the Alexandria database"}, "values": {"net_doping_per_cm3": [1e+18, 1e+19, 1e+20, 1e+21], "seebeck_coefficient_microvolt_per_K": {"300 K": [784, 586, 388, 190], "600 K": [846, 648, 450, 252], "900 K": [874, 676, 477, 278]}, "seebeck_coefficient_with_scattering_by_density_of_states_microvolt_per_K": {"300 K": [755, 557, 358, 160], "600 K": [831, 632, 434, 238], "900 K": [870, 672, 474, 276]}, "seebeck_coefficient_by_axis_microvolt_per_K": {"a": {"300 K": [784, 586, 388, 191], "600 K": [855, 656, 458, 261], "900 K": [884, 685, 487, 288]}, "c": {"300 K": [null, null, null, null], "600 K": [null, null, null, null], "900 K": [null, null, null, null]}}, "conductivity_over_relaxation_time_1e18_per_ohm_m_s": {"300 K": [0.0038, null, null, null], "600 K": [null, null, null, null], "900 K": [null, null, null, null]}, "conductivity_over_relaxation_time_by_axis_1e18_per_ohm_m_s": {"a": {"300 K": [0.0029, 0.029, 0.28, 2.5], "600 K": [0.0016, 0.016, 0.16, 1.5], "900 K": [0.0012, 0.012, 0.12, 1.2]}, "c": {"300 K": [null, null, null, null], "600 K": [null, null, null, null], "900 K": [null, null, null, null]}}, "fermi_level_below_the_valence_band_top_eV": {"300 K": [-0.19, -0.13, -0.07, -0.01], "600 K": [-0.44, -0.32, -0.2, -0.07], "900 K": [-0.69, -0.51, -0.33, -0.15]}, "conductivity_mass_in_electron_masses": {"300 K": [7.3, null, null, null], "600 K": [null, null, null, null], "900 K": [null, null, null, null]}, "seebeck_mass_in_electron_masses": {"300 K": [9.5, 9.5, 9.4, 8.8], "600 K": [7.7, 7.7, 7.7, 7.4], "900 K": [6.3, 6.3, 6.3, 6.1]}, "highest_power_factor_over_relaxation_time_1e10_W_per_m_K2_s": {"300 K": null, "600 K": null, "900 K": null}, "doping_at_that_power_factor_per_cm3": {"300 K": null, "600 K": null, "900 K": null}, "seebeck_coefficient_at_that_power_factor_microvolt_per_K": {"300 K": null, "600 K": null, "900 K": null}, "gap_of_these_bands_eV": 3.55}, "ground_state": {"method": "r²SCAN", "program": "dft", "energy_above_hull_meV_per_atom": 0, "magnetic_order": "none"}, "notes_on_the_results": {"notes": ["The holes are so heavy that they may hop rather than move in bands, which the calculation assumes.", "The bands have a gap of 3.55 eV, against a gap of 3.54 eV without spin–orbit coupling.", "Within 0.3 eV of their top, the valence bands have maxima at a point near k = (0.67, −0.33, 0.39) (2 valleys), at a point near k = (0.3, 0, 0.5) (6 valleys, 0.05 eV lower), at a point near k = (0.33, 0.33, 0.14) (2 valleys, 0.07 eV lower), at Γ (one valley, 0.07 eV lower) and further off at other points. Here k is in the reciprocal axes of the conventional cell. Valleys with a barrier of under 15 meV between them count as one. Where two bands cross, the interpolation can make the crossing look like a valley.", "The sums count the calculated bands' states within 1.2 eV of the band edges, with BoltzTraP2's limit on the Fermi function's argument (fd._FD_XMAX) set to 60. For the second set, our script finds the mean squared velocity at each energy in bins of 0.005 meV, on up to eight randomly shifted k-meshes.", "BoltzTraP2 interpolated the bands from 109 k-points that symmetry leaves distinct, and misses further points near the edges by about 3 meV. The crystal's lattice planes lie up to 11.6 Å apart, so each k-point near a band edge was put on a line of 16 across the zone, at right angles to those planes. As a check, the sums were repeated with lines of half as many, and with a Fourier series that is smoother from one line to the next, each time with other random shifts. That changes the given tables of Seebeck coefficients and conductivities by 5% or less, with a coefficient's size taken as at least 86 μV/K and at most 500. Any that it changes by over 5%, or doesn't give, is null, as is an axis's coefficient wherever its conductivity is. So is any mass or power factor that rests on one, or itself changes by over 10%, or whose best doping isn't settled."]}, "run_times": {"this_property": ["r²SCAN+SOC single point with band energies, 2 runs (18 atoms, 48 k-points): 18 s (bands at 28 k-points) and 28 s (bands at 47 k-points) on 16 vCPUs (Intel Xeon).", "r²SCAN+SOC single point with band energies (18 atoms, 48 k-points, bands at 80 k-points): 40 s on 16 vCPUs (Intel Xeon).", "BoltzTraP2, band interpolation and Boltzmann transport, 3 runs (18 atoms, 20 bands): from 24 s (57 irreducible k-points) to 30 s (109 irreducible k-points) on 4 vCPUs (Intel Xeon), summing to 78 s.", "BoltzTraP2, band interpolation and search for valleys (18 atoms, 20 bands, 35 irreducible k-points): 2 s on 4 vCPUs (Intel Xeon).", "Together these used 28 vCPU-minutes."]}}